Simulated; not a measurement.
{"formula": "BaSrIn2Sn2", "space_group": "P6_3/mmc", "property": "orbital make-up of the electronic states", "method": {"name": "r²SCAN, with Löwdin's projections of the states", "program": "our DFT code", "known_error": "In our tests on 61 crystals, our DFT code and VASP agreed within 0.05 eV on a centre and 1 point on a share nine times in ten, but another choice of orbitals often changes a share by 10 to 60% of itself, and typically moves a centre by 0.1 eV, or by 0.3 for an early metal's d and 0.7 for a metal's p."}, "notes": ["Our DFT code projects the states on free atoms' orbitals, made orthogonal by Löwdin's method, and our own script averages over energy, so counts and shares are approximate.", "A shell's centre is the mean energy of the middle 80% of its filled states, over all its element's atoms, and its marks are the means around their 10% and 90% points. Its count includes its share of the bonds, so a formally empty shell has one too.", "Energies are from the Fermi level, and states are counted down to −17 eV. A shell may have gaps between its marks, so its centre is a mean and needn't be a level. Weight in a distant band can pull a mark far out, and the centre too.", "Densities of states are of both spins, and are converged to about 5%, except beside narrow peaks and in dips. Those at the Fermi level are averaged over about 0.1 eV, so beside a steep edge they take in its tail.", "The rest of the states lies in shells that aren't named, such as most elements' outer s, or in no orbital, as between the atoms. Most metals' empty p shells aren't projected on, so their neighbours' counts and shares take in part of that weight.", "The empty d shells of Ba and Sr are projected on for the shares, and not for the counts.", "The d shells of Ba and Sr are wide enough to take in part of the neighbours' states, so their weight at the Fermi level can be too high.", "These states are calculated without spin–orbit coupling, which would split Ba 5p, In 5p and Sn 5p."], "caution": "The crystal's structure or ground state is in some doubt; see the notes after the results.", "structure": {"cell": {"a": 4.841, "c": 19.801}, "sites": [["Ba", "2b", 0, 0, 0.25], ["Sr", "2a", 0, 0, 0], ["In", "4f", "1/3", "2/3", 0.1472], ["Sn", "4f", "1/3", "2/3", 0.6051]], "relaxed_in": "r²SCAN", "starting_structure": "a calculated one from the Open Quantum Materials Database"}, "values": {"filled_shells": {"Ba 5p": {"electrons_per_atom": 5.9, "centre_eV": -13.96, "lower_mark_eV": -14.1, "upper_mark_eV": -13.5}, "In 5s": {"electrons_per_atom": 1.3, "centre_eV": -5.78, "lower_mark_eV": -8.6, "upper_mark_eV": -2.7}, "In 5p": {"electrons_per_atom": 2.3, "centre_eV": -2.77, "lower_mark_eV": -8.3, "upper_mark_eV": -0.9}, "Sn 5s": {"electrons_per_atom": 1.4, "centre_eV": -7.5, "lower_mark_eV": -8.7, "upper_mark_eV": -3.8}, "Sn 5p": {"electrons_per_atom": 3.3, "centre_eV": -2.24, "lower_mark_eV": -5.5, "upper_mark_eV": -0.9}}, "states_at_the_fermi_level_per_eV_per_atom": 0.29, "mean_states_per_eV_per_atom_in_ranges_from_the_fermi_level": {"−1.5 to 0 eV": 0.46, "−0.3 to 0 eV": 0.25, "0 to 0.3 eV": 0.28, "0 to 1.5 eV": 0.43}, "shares_at_the_fermi_level_percent": {"In 5p": 26, "Sn 5p": 23, "Ba 5d": 19, "Sr 4d": 18, "In 5s": 8, "Sn 5s": 2, "the rest": 5}, "states_at_the_fermi_level_per_eV_per_atom_of_its_element": {"Ba 5d": 0.33, "Sr 4d": 0.31, "In 5s": 0.065, "In 5p": 0.22, "Sn 5s": 0.014, "Sn 5p": 0.2}}, "ground_state": {"method": "r²SCAN", "program": "our DFT code", "energy_above_hull_meV_per_atom": 30, "magnetic_order": "none"}, "notes_on_the_results": {"notes": ["Within 1.5 eV of the Fermi level the density of states, per eV and atom and averaged over about 0.1 eV, is highest (1.13) at −1.35 eV. It stays above half of that from −2.18 to −1.12 eV, which reaches beyond those 1.5 eV. Within 1.5 eV of the Fermi level it is lowest (0.18) at −0.35 eV.", "The remaining notes are on the crystal's structure and ground state.", "The crystal lies 30 meV per atom above another structure of this formula, one from OQMD in space group P6_3/mmc too but with its atoms arranged differently."]}, "run_times": {"this_property": ["Our DFT code, r²SCAN single point with density of states, 2 runs (12 atoms, 243 k-points, 1,024-point k-mesh for the density of states): 28 to 29 s each on 16 vCPUs (AMD EPYC).", "Of these, the runs added for the analysis of the shells (methods run: r²SCAN) used 7.5 vCPU-minutes.", "Of these, the runs added for the analysis of the Fermi level (methods run: r²SCAN) used 7.7 vCPU-minutes.", "A calculation may also rest on runs that weren't added for it."]}}